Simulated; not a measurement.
{"formula": "Cs2CdBr4", "space_group": "P2_1/c", "property": "orbital make-up of the electronic states", "method": {"name": "r²SCAN+rVV10, with Löwdin's projections of the states", "program": "our DFT code", "known_error": "In our tests on 61 crystals, our DFT code and VASP agreed within 0.05 eV on a centre and 1 point on a share nine times in ten, but another choice of orbitals often changes a share by 10 to 60% of itself, and typically moves a centre by 0.1 eV, or by 0.3 for an early metal's d and 0.7 for a metal's p."}, "notes": ["Our DFT code projects the states on free atoms' orbitals, made orthogonal by Löwdin's method, and our own script averages over energy, so counts and shares are approximate.", "A shell's centre is the mean energy of the middle 80% of its filled states, over all its element's atoms, and its marks are the means around their 10% and 90% points. Its count includes its share of the bonds, so a formally empty shell has one too.", "In our tests against measurement (in arXiv:1505.05245 and arXiv:2007.11150), r²SCAN put the d states of Zn and Cd 1.6 to 3.2 eV too high.", "Energies are from the valence-band top, and states are counted down to −17 eV. A shell may have gaps between its marks, so its centre is a mean and needn't be a level. Weight in a distant band can pull a mark far out, and the centre too.", "The shares of the highest filled and the lowest empty state are means over any states that are degenerate with them. Those within 0.3 eV can differ, since a flatter band nearby can outweigh that state.", "The empty d shell of Cs isn't projected on, so the other atoms' shares take in part of that weight.", "These states are calculated without spin–orbit coupling, which would split Br 4p and Cs 5p.", "The remaining notes are on the crystal's structure and ground state.", "The gap of a halide in r²SCAN+rVV10 is typically 25 to 35% too narrow, by our tests."], "caution": "Some of these results are doubtful; see the notes after them.", "values": {"filled_shells": {"Cs 5p": {"electrons_per_atom": 6.0, "centre_eV": -6.56, "lower_mark_eV": -6.8, "upper_mark_eV": -6.4}, "Cd 4d": {"electrons_per_atom": 10.0, "centre_eV": -6.98, "lower_mark_eV": -7.1, "upper_mark_eV": -6.7}, "Br 4p": {"electrons_per_atom": 5.7, "centre_eV": -0.95, "lower_mark_eV": -2.3, "upper_mark_eV": -0.3}}, "shares_within_0.3_eV_of_the_valence_band_top_percent": {"Br 4p": 97, "Cd 4d": 2, "the rest": 2}, "shares_within_0.3_eV_of_the_conduction_band_bottom_percent": {"Br 4p": 17, "the rest": 83}, "shares_of_the_highest_filled_state_percent": {"Br 4p": 97, "Cd 4d": 2, "the rest": 1}, "shares_of_the_lowest_empty_state_percent": {"Br 4p": 14, "the rest": 86}}, "structure": {"cell": {"a": 7.709, "b": 10.191, "c": 15.811, "beta": 117.85}, "sites": [["Cs", "4e", 0.0537, 0.0114, 0.3263], ["Cs", "4e", 0.3762, 0.1152, 0.1088], ["Cd", "4e", 0.3315, 0.7202, 0.0741], ["Br", "4e", 0.1167, 0.6683, 0.4097], ["Br", "4e", 0.2219, 0.6896, 0.6952], ["Br", "4e", 0.3278, 0.0324, 0.5842], ["Br", "4e", 0.3201, 0.1817, 0.8682]], "relaxed_in": "r²SCAN+rVV10", "starting_structure": "a calculated one from the Materials Project"}, "ground_state": {"method": "r²SCAN+rVV10", "program": "our DFT code", "energy_above_hull_meV_per_atom": 21, "magnetic_order": "none"}, "notes_on_the_results": {"notes": ["The highest energy at which Cs 5p holds most of the states is −6.36 eV, and the next band begins 3.05 eV above that.", "The rest of the states lies in shells that aren't named, such as most elements' outer s, or in no orbital, as between the atoms. At the conduction-band bottom it is so large that the named shells are a poor description. Most metals' empty p shells aren't projected on, so their neighbours' counts and shares take in part of that weight.", "The remaining notes are on the crystal's structure and ground state.", "Another structure of this formula, one built by analogy with a form of Cs₂CdCl₄, in space group I4/mmm, lies 15 meV per atom below the crystal."]}, "run_times": {"this_property": ["Our DFT code, r²SCAN+rVV10 single point with density of states (28 atoms, 36 k-points, 192-point k-mesh for the density of states): 2.8 min on 16 vCPUs (AMD EPYC)."]}}